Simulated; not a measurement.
{"formula": "Ca2Pt3Al9", "space_group": "Cmcm", "property": "relaxed structure and formation energy", "method": {"name": "r²SCAN", "program": "dft", "known_error": "On alloys and other crystals with few anions or none in our tests, it missed measured formation enthalpies by 0.05 eV per atom and volumes by 1.5% on average. Its competing phases and elements may have used one too. Put on one zero, their energies agreed within 0.13 meV per atom in nine of ten, but about one magnetic run in fifty ended in another state."}, "notes": ["A learned potential took the relaxation's first steps, and DFT finished it. No distortion of lower symmetry was looked for, except any that an order of spins or orbitals brings, so the crystal may be unstable against one.", "The values with spin–orbit coupling rest on a further run, with no atom moved. All the others leave it out.", "The hull is built from a list of measured and predicted phases of these elements, in the same method. Most of those were relaxed by a learned potential and then loosely by DFT, which in a few left the potential's cell as it was.", "In our tests the cohesive energies of 22 transition metals missed by 0.4 eV per atom on average, and a compound carries its elements' errors in proportion.", "The states at the Fermi level are averaged over about 0.1 eV.", "A label such as Pt1 counts that element's sites, in the structure's order.", "The formation energy is relative to fcc Ca, fcc Pt and fcc Al.", "Our list of phases has no other structure of this formula, so none was compared."], "structure": {"cell": {"a": 13.11, "b": 7.624, "c": 9.483}, "sites": [["Ca", "8g", 0.163, 0.1666, 0.25], ["Pt", "4a", 0, 0, 0], ["Pt", "8e", 0.329, 0, 0], ["Al", "4c", 0, 0.8689, 0.25], ["Al", "8f", 0, 0.3334, 0.0556], ["Al", "8g", 0.1023, 0.5578, 0.25], ["Al", "16h", 0.167, 0.1677, 0.5754]], "relaxed_in": "r²SCAN", "before_relaxation": {"source": "a measured one from the Crystallography Open Database", "space_group": "Cmcm", "cell": {"a": 13.105, "b": 7.617, "c": 9.479}, "sites": [["Ca", "8g", 0.163, 0.1667, 0.25], ["Pt", "4a", 0, 0, 0], ["Pt", "8e", 0.3295, 0, 0], ["Al", "4c", 0, 0.87, 0.25], ["Al", "8f", 0, 0.3327, 0.0566], ["Al", "8g", 0.1026, 0.5572, 0.25], ["Al", "16h", 0.1676, 0.1674, 0.5756]]}}, "values": {"formation_energy_eV_per_atom": -0.869, "energy_above_hull_meV_per_atom": 0, "cohesive_energy_eV_per_atom": 4.69, "band_gap_eV": 0.0, "states_at_fermi_level_per_eV_per_atom": 0.15, "unenhanced_sommerfeld_coefficient_mJ_per_K2_per_mol_of_atoms": 0.36, "density_g_per_cm3": 6.36, "volume_Å3_per_atom": 16.93, "magnetic_order": "none", "formation_energy_with_spin_orbit_eV_per_atom": -0.865, "band_gap_with_spin_orbit_eV": 0.0, "states_at_fermi_level_with_spin_orbit_per_eV_per_atom": 0.15, "dimensions_of_bonding": 3, "is_polar": false, "nearest_neighbours_Å": {"Pt–Al": 2.57, "Ca–Al": 3.04}, "neighbours": {"Ca": "11 Al at 3.04 to 3.19 Å and 6 Pt (2 at 3.44, 2 at 3.46 and 2 at 3.48 Å)", "Pt1": "8 Al (2 at 2.57, 2 at 2.60 and 4 at 2.63 Å) and 4 Ca at 3.44 Å", "Pt2": "8 Al (2 at 2.57, 2 at 2.58 and 4 at 2.63 Å)", "Al1 and Al3": "2 Pt at 2.57 Å, 6 Al at 2.68 to 2.85 Å and 2 Ca at 3.09 to 3.19 Å", "Al2": "3 Pt (1 at 2.60 and 2 at 2.63 Å), 5 Al (1 at 2.75, 2 at 2.82 and 2 at 2.85 Å) and 2 Ca at 3.10 Å", "Al4": "3 Pt (1 at 2.58 and 2 at 2.63 Å), 6 Al (5 at 2.76 to 2.93 and 1 at 3.31 Å) and 3 Ca (1 at 3.04, 1 at 3.05 and 1 at 3.09 Å)"}, "lowest_mixture_of_other_formulas": [{"formula": "PtAl2", "space_group": "Fm-3m", "share_of_atoms": 0.536, "formation_energy_eV_per_atom": -0.966, "structure_is_from": "the Materials Project"}, {"formula": "CaAl2", "space_group": "Fd-3m", "share_of_atoms": 0.321, "formation_energy_eV_per_atom": -0.363, "structure_is_from": "the Materials Project"}, {"formula": "CaPtAl2", "space_group": "Cmcm", "share_of_atoms": 0.143, "formation_energy_eV_per_atom": -0.933, "structure_is_by_analogy": true}], "energy_above_that_mixture_meV_per_atom": -102}, "measured": ["Measured at 293 K: a = 13.105 Å, b = 7.617 Å and c = 9.479 Å (Stegemann et al., Dalton Transactions, 2020; COD 7704163). The relaxed volume is 0.2% larger. In the measured cell, the relaxed fractional coordinates put every atom within 0.02 Å of its measured place.", "Measured: volume 16.90 Å³/atom (293 K, diffraction)."], "notes_on_the_results": {"notes": ["The relaxed crystal is itself among the listed phases, and the Materials Project or the COD lists a sample in its space group.", "No moments survive from a start with parallel spins."]}, "run_times": {"relaxation_and_ground_state": ["The learned potential PET-MAD, first guess at the structure, which DFT may not use (28 atoms): 13 s on 4 vCPUs (AMD EPYC).", "r²SCAN single point (28 atoms, 3×3×3 k-mesh, spin-polarised): 29 s on 4 vCPUs (AMD EPYC).", "r²SCAN single point, 3 runs (28 atoms): from 9 s (72 k-points, light settings) to 16 s (72 k-points, spin-polarised, light settings) on 16 vCPUs (AMD EPYC), summing to 41 s.", "r²SCAN relaxation (28 atoms, 96 k-points, 5 steps): 18 s on 16 vCPUs (AMD EPYC).", "r²SCAN single point with band energies (28 atoms, 96 k-points, bands at 106 k-points): 29 s on 16 vCPUs (AMD EPYC).", "r²SCAN single point with density of states (28 atoms, 48 k-points, 384-point k-mesh for the density of states): 23 s on 16 vCPUs (AMD EPYC).", "r²SCAN+SOC single point with density of states (28 atoms, 48 k-points, 384-point k-mesh for the density of states): 65 s on 16 vCPUs (AMD EPYC).", "Together these used 50 vCPU-minutes."]}}